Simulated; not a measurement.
{"formula": "BaMg2InGe", "space_group": "I4mm", "property": "electric field gradients and quadrupole couplings", "method": {"name": "r²SCAN", "program": "dft", "known_error": "In our tests on 74 crystals, 83 quadrupole couplings of various elements lay typically 10% from the measured ones, and within 25% four times in five, though small ones can be far off."}, "notes": ["The gradients are for atoms at rest. Vzz is the tensor's principal value of largest size. A coupling is the size of eQVzz/h, for the isotope's tabulated quadrupole moment Q (Stone, IAEA, INDC(NDS)-0833, 2021).", "Spin–orbit coupling is left out, which can move the gradients at and beside In. In our tests it moved some heavy elements' by next to nothing, and Bi's in Bi₂Se₃ by over half."], "caution": "Some of these results are doubtful; see the notes after them.", "values": {"sites": {"Ba": {"Vzz_1e21_V_per_m2": 5.0, "asymmetry": 0.0, "isotope": "137Ba", "quadrupole_coupling_size_MHz": 28.5, "highest_NQR_line_MHz": 14.3}, "Mg": {"Vzz_1e21_V_per_m2": -0.64, "asymmetry": 0.79, "isotope": "25Mg", "quadrupole_coupling_size_MHz": 3.1, "highest_NQR_line_MHz": 0.849}, "In": {"Vzz_1e21_V_per_m2": 1.08, "asymmetry": 0.0, "Vzz_axis": "along c (towards a neighbouring Ge)", "isotope": "115In", "quadrupole_coupling_size_MHz": 20.2, "highest_NQR_line_MHz": 3.36}, "Ge": {"Vzz_1e21_V_per_m2": 6.81, "asymmetry": 0.0, "isotope": "73Ge", "quadrupole_coupling_size_MHz": 32.3, "highest_NQR_line_MHz": 5.38}}}, "structure": {"cell": {"a": 4.722, "c": 12.177}, "sites": [["Ba", "2a", 0, 0, 0], ["Mg", "4b", 0, 0.5, 0.2376], ["In", "2a", 0, 0, 0.3828], ["Ge", "2a", 0, 0, 0.6103]], "relaxed_in": "r²SCAN", "starting_structure": "a calculated one from the Open Quantum Materials Database"}, "ground_state": {"method": "r²SCAN", "program": "dft", "energy_above_hull_meV_per_atom": 13, "magnetic_order": "none"}, "notes_on_the_results": {"notes": ["By Löwdin's projections, In's p orbital along the axis of Vzz holds 0.89 electrons, and the two across it 1.01 each on average. These counts move charge from anions to cations, so they compare only between sites with like neighbours, and to about 0.03 electron. In our tests an imbalance of under 0.2 electron followed the gradient poorly.", "At Ba, Mg and Ge, a coarser mesh of k-points may change the gradient by up to a quarter, or by 0.04 × 10²¹ V/m² where it is small."]}, "run_times": {"this_property": ["r²SCAN single point with electric field gradients, 2 runs (5 atoms): 26 s (1,600 k-points) and 38 s (3,087 k-points) on 4 vCPUs (AMD EPYC).", "r²SCAN single point (5 atoms, 800 k-points): 22 s on 4 vCPUs (AMD EPYC).", "Together these used 5.7 vCPU-minutes."]}}